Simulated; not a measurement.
{"material": "amorphous SiO₂/largely crystalline HfO₂ with an oxide layer of 75% Po and 25% Ta", "family": "dipole layers between amorphous silica and largely crystalline hafnia", "design": {"dopant": "Po", "codopant": "Ta", "share": 25}, "added_cations_1e14_per_cm2": {"Po": 5.44, "Ta": 1.81}, "method": "Learned potentials made this structure. NEP89 quenched the two films, and PET-MAD relaxed them, and then, with every mass set to 25 u, melted the middle of the stack at 5000 K, held it at 3200 K for 4.5 ps, cooled it to 1400 K in 9 ps and then to 100 K, and relaxed it. r²SCAN at 500 eV (PAW, Γ point, dipole correction) then relaxed it for up to 12 steps, towards 0.12 eV/Å. Atoms tagged 0 stayed where the potentials put them, and those tagged 2 moved as one body. The undoped stacks' and crystalline oxides' values were calculated beforehand in the DFT code, with the same PAW files. A threshold shift is the vacuum step of a blank, which is the same stack with a layer of HfO₂, less this stack's.", "check_against_measurements": "This method missed its check: for six elements, differences between mean shifts were 0.32 V off, where 0.25 was allowed and predicting no change gives 0.44. That supports a large change's direction, and not its size. The other quantities are unchecked. No measured shift was compared for Po.", "limits": "There is no silicon channel, gate metal or fixed charge, and the layer was put at the interface by hand. The potentials have no explicit long-range electrostatics. PET-MAD's energies favour large dipoles more than r²SCAN's do, so it probably exaggerates differences between layers. The slab's free faces can set its gap. The melt's height is fixed by an assumed volume for each oxide, which the added thickness mostly repeats.", "note": "This is one small glass. Its step scatters from glass to glass by 0.6 to 1.2 V, depending on the layer, so only the mean of many is a prediction. A state's shares are as the DFT code divides it among the atoms, and another division would give other shares.", "zero_of_the_shifts": "The blank only adds HfO₂ to HfO₂, which should shift nothing, yet its vacuum step lies 0.26 ± 0.05 V from that of the stack with no layer, for an unknown cause. So the zero of these shifts is unsure by about that much, and those from the blank were mostly more negative than the measured ones.", "threshold_shift_of_all_cells_V": {"mean": -0.857, "standard_error": 0.063, "cells": 126, "mean_from_the_stack_with_no_layer": -0.587}, "r2SCAN": {"vacuum_step_hafnia_less_silica_eV": -1.228, "slab_gap_eV": 3.407, "highest_filled_state_shares": {"O": 0.95, "Si": 0.0, "Hf": 0.05, "Ta": 0.0, "Po": 0.0}, "lowest_empty_state_shares": {"O": 0.47, "Si": 0.01, "Hf": 0.04, "Ta": 0.08, "Po": 0.4}, "threshold_shift_V": -0.416, "largest_force_left_eV_per_angstrom": 0.195, "dopants": {"Po": {"effective_coordination_number": 3.77, "oxygen_bond_angstrom": 2.084, "share_of_its_oxygens_on_Si": 0.24, "share_of_its_oxygens_on_Hf": 0.57}, "Ta": {"effective_coordination_number": 5.46, "oxygen_bond_angstrom": 1.994, "share_of_its_oxygens_on_Si": 0.0, "share_of_its_oxygens_on_Hf": 0.73}}, "Si_O_Si_bridges": 45, "oxygens_on_one_Si": 7, "O_O_bonds": 0}, "structure_from_the_learned_potentials": {"cell_angstrom": [10.5, 10.5, 29.0], "elements": "O Si Si O O Si Si O O Si O O Si O O O O O Si O O O O O O O O O Si O O Si O O O Si Si O O O Si O O O Si O O Si O O Si Si Si O Si O O O O Si O O Si Si Si O Si Si O O O O O O Hf O Hf Hf O O O O Hf Hf O Hf O O O O O O Hf Hf O O Hf Hf O O Hf O O Hf Hf O O O O Hf Hf O O Hf O O Hf O O O O O Hf O O Hf O Hf O Hf O O O O Hf O O O Hf O O O O Hf O Ta O Po Po O O O Po Po O O O O O O Po O O O O O O Po Ta", "tags": "0111010000010110100011110101010100000000111101111010001110010101110110011122112221212211122212112211221222211112112111221212121112222212112211211111111111111111111111111", "positions_angstrom": [[0.079, 10.281, 7.438], [5.87, 1.995, 13.817], [7.109, 5.642, 10.64], [1.151, 3.607, 9.547], [1.404, 2.57, 7.234], [6.858, 3.173, 8.949], [5.028, 10.358, 6.802], [2.867, 2.865, 5.124], [10.083, 4.404, 7.458], [9.795, 4.608, 5.846], [2.537, 8.238, 8.206], [8.235, 2.693, 9.728], [1.362, 2.436, 5.613], [8.985, 8.715, 11.556], [4.372, 0.292, 10.695], [9.0, 10.304, 5.279], [7.758, 7.001, 10.038], [5.268, 10.115, 8.381], [1.043, 3.939, 8.034], [8.203, 4.44, 5.495], [8.662, 9.169, 8.945], [5.698, 6.142, 11.334], [7.493, 1.762, 14.232], [0.701, 8.822, 10.099], [4.459, 1.349, 6.499], [4.285, 9.076, 18.341], [0.972, 0.906, 5.222], [4.548, 8.146, 9.999], [0.024, 10.211, 5.8], [1.572, 4.674, 11.863], [4.045, 9.175, 6.269], [4.586, 1.922, 10.871], [6.815, 3.069, 7.278], [0.403, 8.743, 5.279], [2.076, 5.134, 7.639], [9.358, 0.05, 8.49], [3.682, 5.298, 7.861], [0.218, 3.483, 5.086], [10.279, 6.094, 5.396], [7.656, 1.917, 5.159], [4.358, 6.646, 10.566], [0.634, 7.218, 12.208], [8.005, 4.894, 11.736], [3.035, 2.539, 11.037], [0.621, 7.326, 6.019], [4.012, 5.531, 9.431], [5.411, 2.145, 12.221], [5.191, 9.624, 9.912], [6.66, 9.438, 10.587], [2.228, 7.192, 5.809], [0.13, 8.695, 11.667], [4.264, 2.882, 5.97], [7.805, 0.562, 6.024], [8.265, 0.832, 7.569], [9.328, 1.945, 10.722], [5.513, 2.451, 9.613], [6.78, 4.748, 9.333], [6.435, 10.212, 6.02], [4.238, 3.925, 7.227], [1.628, 6.222, 11.401], [4.31, 6.599, 7.107], [1.261, 6.395, 9.817], [3.308, 7.849, 6.818], [1.557, 3.269, 11.048], [1.136, 7.756, 8.913], [9.972, 0.859, 9.712], [7.058, 3.302, 5.707], [7.996, 8.57, 10.279], [3.155, 6.701, 11.627], [5.545, 3.432, 5.09], [0.199, 7.421, 7.604], [8.496, 1.304, 11.923], [9.718, 7.281, 20.217], [0.429, 9.82, 12.778], [4.148, 3.89, 22.388], [0.266, 3.893, 23.863], [5.818, 9.134, 19.748], [3.091, 7.425, 18.709], [5.563, 5.645, 21.906], [3.034, 5.64, 22.1], [2.708, 0.389, 23.911], [9.475, 9.217, 18.189], [6.812, 2.139, 23.489], [0.271, 5.516, 19.786], [8.285, 5.64, 22.101], [6.812, 9.139, 23.489], [4.379, 2.351, 18.243], [1.619, 8.923, 17.962], [7.258, 2.166, 18.261], [7.957, 7.389, 23.913], [5.517, 3.893, 23.861], [5.561, 2.143, 21.903], [3.126, 4.005, 18.545], [1.563, 9.138, 23.49], [0.557, 4.136, 15.249], [7.882, 6.196, 17.561], [1.562, 5.639, 23.491], [4.149, 7.39, 22.39], [10.036, 4.68, 17.873], [6.989, 4.256, 19.472], [1.562, 2.139, 23.489], [0.267, 0.393, 23.862], [9.79, 1.729, 18.087], [9.4, 3.89, 22.389], [9.399, 7.392, 22.389], [0.266, 7.395, 23.865], [0.312, 2.144, 21.905], [5.582, 0.287, 14.016], [6.865, 0.418, 20.117], [0.984, 5.588, 16.474], [5.773, 5.822, 19.862], [3.035, 9.139, 22.101], [4.108, 8.494, 13.818], [10.449, 2.604, 16.343], [7.958, 0.389, 23.912], [9.626, 0.374, 20.275], [8.295, 0.446, 18.694], [9.674, 3.837, 20.301], [2.707, 7.387, 23.913], [3.034, 2.142, 22.1], [6.422, 7.9, 16.033], [8.284, 9.141, 22.101], [4.719, 4.258, 15.5], [2.708, 3.889, 23.914], [3.0, 4.463, 16.489], [9.398, 0.391, 22.388], [6.848, 7.451, 19.823], [5.828, 2.273, 19.719], [1.718, 7.558, 20.099], [4.148, 0.391, 22.388], [5.516, 0.394, 23.862], [0.313, 5.645, 21.906], [8.284, 2.141, 22.099], [5.516, 7.393, 23.864], [0.311, 9.006, 19.753], [0.313, 9.143, 21.905], [7.059, 9.413, 18.012], [4.339, 5.786, 18.433], [6.813, 5.639, 23.49], [5.563, 9.143, 21.906], [1.705, 3.881, 20.006], [1.599, 0.407, 19.752], [7.958, 3.889, 23.913], [0.463, 2.231, 19.707], [4.38, 0.519, 20.089], [8.152, 8.107, 16.968], [8.758, 9.152, 15.559], [3.592, 10.408, 13.926], [0.945, 8.819, 15.994], [1.778, 5.777, 18.346], [4.522, 2.382, 14.753], [7.783, 6.084, 14.434], [8.215, 4.268, 13.771], [8.884, 0.24, 13.712], [2.8, 10.187, 15.79], [1.648, 2.502, 17.854], [4.364, 7.478, 20.32], [0.166, 2.541, 11.505], [10.214, 1.199, 14.944], [2.135, 7.196, 15.893], [3.156, 0.478, 18.333], [6.182, 4.312, 16.789], [4.492, 3.909, 20.253], [6.252, 3.764, 13.938], [4.756, 5.984, 14.561], [8.606, 3.419, 16.12], [10.119, 7.186, 16.575], [6.003, 7.448, 14.125], [7.846, 4.306, 17.662]]}, "structure_after_r2SCAN": {"cell_angstrom": [10.5, 10.5, 29.0], "elements": "O Si Si O O Si Si O O Si O O Si O O O O O Si O O O O O O O O O Si O O Si O O O Si Si O O O Si O O O Si O O Si O O Si Si Si O Si O O O O Si O O Si Si Si O Si Si O O O O O O Hf O Hf Hf O O O O Hf Hf O Hf O O O O O O Hf Hf O O Hf Hf O O Hf O O Hf Hf O O O O Hf Hf O O Hf O O Hf O O O O O Hf O O Hf O Hf O Hf O O O O Hf O O O Hf O O O O Hf O Ta O Po Po O O O Po Po O O O O O O Po O O O O O O Po Ta", "tags": "0111010000010110100011110101010100000000111101111010001110010101110110011122112221212211122212112211221222211112112111221212121112222212112211211111111111111111111111111", "positions_angstrom": [[0.079, 10.281, 7.438], [5.457, 2.098, 13.799], [7.053, 5.688, 10.568], [1.031, 3.605, 9.546], [1.404, 2.57, 7.234], [6.829, 3.227, 8.921], [5.028, 10.358, 6.802], [2.867, 2.865, 5.124], [10.083, 4.404, 7.458], [9.795, 4.608, 5.846], [2.537, 8.238, 8.206], [8.237, 2.788, 9.645], [1.362, 2.436, 5.613], [9.005, 8.794, 11.547], [4.366, 0.302, 10.676], [9.0, 10.304, 5.279], [7.734, 7.049, 10.023], [5.268, 10.115, 8.381], [1.043, 3.939, 8.034], [8.203, 4.44, 5.495], [8.673, 9.155, 8.918], [5.662, 6.179, 11.31], [7.041, 1.724, 14.314], [0.721, 8.783, 10.12], [4.459, 1.349, 6.499], [3.791, 9.5, 17.904], [0.972, 0.906, 5.222], [4.532, 8.17, 10.011], [0.024, 10.211, 5.8], [1.598, 4.625, 11.838], [4.045, 9.175, 6.269], [4.524, 1.945, 10.785], [6.815, 3.069, 7.278], [0.403, 8.743, 5.279], [2.076, 5.134, 7.639], [9.358, 0.05, 8.49], [3.682, 5.298, 7.861], [0.218, 3.483, 5.086], [10.279, 6.094, 5.396], [7.656, 1.917, 5.159], [4.31, 6.664, 10.556], [0.504, 7.083, 12.155], [7.952, 4.889, 11.606], [2.946, 2.474, 10.916], [0.621, 7.326, 6.019], [3.98, 5.538, 9.431], [5.245, 2.266, 12.161], [5.196, 9.632, 9.907], [6.67, 9.474, 10.591], [2.228, 7.192, 5.809], [0.145, 8.625, 11.688], [4.264, 2.882, 5.97], [7.805, 0.562, 6.024], [8.265, 0.832, 7.569], [9.235, 2.028, 10.715], [5.494, 2.47, 9.569], [6.693, 4.81, 9.253], [6.435, 10.212, 6.02], [4.238, 3.925, 7.227], [1.583, 6.17, 11.367], [4.31, 6.599, 7.107], [1.24, 6.354, 9.78], [3.308, 7.849, 6.818], [1.495, 3.235, 11.017], [1.139, 7.736, 8.91], [9.834, 0.832, 9.793], [7.058, 3.302, 5.707], [8.012, 8.603, 10.272], [3.086, 6.719, 11.587], [5.545, 3.432, 5.09], [0.199, 7.421, 7.604], [8.294, 1.624, 11.945], [9.208, 7.731, 19.746], [0.611, 9.627, 12.845], [3.589, 4.322, 21.936], [-0.293, 4.324, 23.41], [5.301, 9.529, 19.323], [2.606, 7.826, 18.253], [5.004, 6.077, 21.453], [2.474, 6.072, 21.648], [2.149, 0.82, 23.458], [9.044, 9.648, 17.714], [6.252, 2.571, 23.036], [-0.238, 5.964, 19.327], [7.726, 6.072, 21.648], [6.253, 9.57, 23.036], [3.899, 2.797, 17.78], [1.171, 9.347, 17.526], [6.764, 2.553, 17.889], [7.398, 7.82, 23.46], [4.958, 4.325, 23.408], [5.002, 2.574, 21.45], [2.604, 4.421, 18.162], [1.004, 9.569, 23.038], [-0.0, 4.476, 14.8], [7.608, 6.461, 17.52], [1.003, 6.07, 23.038], [3.59, 7.822, 21.937], [9.715, 4.912, 17.389], [6.426, 4.553, 19.225], [1.003, 2.571, 23.036], [-0.293, 0.824, 23.409], [9.266, 2.159, 17.744], [8.84, 4.322, 21.936], [8.839, 7.823, 21.936], [-0.293, 7.826, 23.412], [-0.248, 2.575, 21.452], [5.064, 0.42, 13.909], [6.328, 0.816, 19.68], [0.568, 5.944, 15.995], [5.285, 6.214, 19.411], [2.476, 9.571, 21.648], [3.773, 8.575, 13.545], [10.081, 2.979, 16.064], [7.399, 0.82, 23.459], [9.104, 0.771, 19.84], [7.78, 0.82, 18.286], [9.085, 4.293, 19.782], [2.148, 7.818, 23.46], [2.475, 2.573, 21.647], [5.97, 7.853, 15.984], [7.725, 9.572, 21.648], [4.375, 4.472, 15.327], [2.149, 4.321, 23.462], [2.509, 4.796, 16.081], [8.839, 0.822, 21.935], [6.338, 7.856, 19.441], [5.288, 2.686, 19.313], [1.214, 7.936, 19.65], [3.588, 0.822, 21.935], [4.957, 0.826, 23.409], [-0.246, 6.076, 21.454], [7.725, 2.573, 21.646], [4.956, 7.825, 23.411], [-0.145, 9.425, 19.314], [-0.246, 9.575, 21.452], [6.612, 9.742, 17.64], [3.855, 6.177, 17.97], [6.254, 6.07, 23.038], [5.004, 9.575, 21.453], [1.149, 4.312, 19.602], [1.1, 0.814, 19.293], [7.399, 4.32, 23.46], [-0.044, 2.632, 19.325], [3.83, 0.953, 19.653], [7.742, 8.307, 16.763], [8.061, 9.214, 15.131], [3.149, 10.423, 13.483], [0.491, 9.184, 15.562], [1.3, 6.186, 17.897], [4.122, 2.586, 14.663], [7.486, 6.262, 14.159], [7.914, 4.404, 13.671], [8.426, 0.419, 13.672], [2.265, 10.437, 15.309], [1.189, 2.842, 17.484], [3.852, 7.871, 19.861], [0.122, 2.508, 11.509], [9.777, 1.37, 14.862], [1.663, 7.583, 15.428], [2.666, 0.876, 17.885], [5.878, 4.746, 16.572], [3.914, 4.328, 19.821], [5.959, 3.844, 13.898], [4.442, 6.119, 14.263], [8.158, 3.677, 15.854], [9.668, 7.503, 16.272], [5.69, 7.608, 14.026], [7.506, 4.534, 17.484]]}, "run_times": ["melt and quench of 2 cells with the learned potential PET-MAD, 64 runs (169 atoms): 2,143 to 4,948 s each on 4 vCPUs (AMD EPYC, Intel Xeon).", "r²SCAN relaxation, 128 runs (169 atoms): 543 to 2,041 s each on 16 vCPUs (AMD EPYC, Intel Xeon).", "HSE06 single point, 4 runs (169 atoms): 779 to 1,603 s each on 16 vCPUs (AMD EPYC)."]}